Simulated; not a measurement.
{"formula": "Sc4BSeS2", "space_group": "I-4m2", "property": "orbital make-up of the electronic states", "method": {"name": "r²SCAN, with Löwdin's projections of the states", "program": "our DFT code", "known_error": "In our tests on 61 crystals, our DFT code and VASP agreed within 0.05 eV on a centre and 1 point on a share nine times in ten, but another choice of orbitals often changes a share by 10 to 60% of itself, and typically moves a centre by 0.1 eV, or by 0.3 for an early metal's d and 0.7 for a metal's p."}, "notes": ["Our DFT code projects the states on free atoms' orbitals, made orthogonal by Löwdin's method, and our own script averages over energy, so counts and shares are approximate.", "A shell's centre is the mean energy of the middle 80% of its filled states, over all its element's atoms, and its marks are the means around their 10% and 90% points. Its count includes its share of the bonds, so a formally empty shell has one too.", "Energies are from the Fermi level, and states are counted down to −17 eV. A shell may have gaps between its marks, so its centre is a mean and needn't be a level. Weight in a distant band can pull a mark far out, and the centre too.", "Densities of states are of both spins, and are converged to about 5%, except beside narrow peaks and in dips. Those at the Fermi level are averaged over about 0.1 eV, so beside a steep edge they take in its tail.", "The rest of the states lies in shells that aren't named, such as most elements' outer s, or in no orbital, as between the atoms. Most metals' empty p shells aren't projected on, so their neighbours' counts and shares take in part of that weight.", "The d shell of Sc is wide enough to take in part of the neighbours' states, so its weight in the filled states and at the Fermi level can be too high.", "These states are calculated without spin–orbit coupling, which would split Se 4p."], "structure": {"cell": {"a": 5.208, "c": 10.54}, "sites": [["Sc", "4e", 0, 0, 0.2242], ["Sc", "4f", 0, 0.5, 0.5048], ["B", "2a", 0, 0, 0], ["Se", "2c", 0, 0.5, 0.25], ["S", "2b", 0, 0, 0.5], ["S", "2d", 0, 0.5, 0.75]], "relaxed_in": "r²SCAN", "starting_structure": "a calculated one from the Alexandria database"}, "values": {"filled_shells": {"Sc 3d": {"electrons_per_atom": 1.8, "centre_eV": -3.1, "lower_mark_eV": null, "upper_mark_eV": -0.6}, "B 2p": {"electrons_per_atom": 2.8, "centre_eV": -1.3, "lower_mark_eV": -3.0, "upper_mark_eV": -0.8}, "Se 4p": {"electrons_per_atom": 4.7, "centre_eV": -5.09, "lower_mark_eV": -6.5, "upper_mark_eV": -3.9}, "S 3p": {"electrons_per_atom": 4.8, "centre_eV": -4.99, "lower_mark_eV": -6.4, "upper_mark_eV": -3.9}}, "states_at_the_fermi_level_per_eV_per_atom": 0.25, "mean_states_per_eV_per_atom_in_ranges_from_the_fermi_level": {"−1.5 to 0 eV": 0.49, "−0.3 to 0 eV": 0.21, "0 to 0.3 eV": 0.32, "0 to 1.5 eV": 0.53}, "shares_at_the_fermi_level_percent": {"Sc 3d": 81, "B 2p": 8, "S 3p": 4, "Se 4p": 2, "the rest": 6}, "states_at_the_fermi_level_per_eV_per_atom_of_its_element": {"Sc 3d": 0.4, "B 2p": 0.15, "Se 4p": 0.033, "S 3p": 0.037}}, "ground_state": {"method": "r²SCAN", "program": "our DFT code", "energy_above_hull_meV_per_atom": 83, "magnetic_order": "none"}, "notes_on_the_results": {"notes": ["Part of Sc 3d lies far down, among the s bands, which pull its lower mark down to −8.3 eV, so that isn't given as a value.", "Within 1.5 eV of the Fermi level the density of states, per eV and atom and averaged over about 0.1 eV, is highest (1.19) at −1.40 eV. It stays above half of that from −1.63 to −1.02 eV, which reaches beyond those 1.5 eV. Within 1.5 eV of the Fermi level it is lowest (0.18) at −0.35 eV."]}, "run_times": {"this_property": ["Our DFT code, r²SCAN single point with density of states (8 atoms, 8×8×8 k-mesh, 14×14×14 k-mesh for the density of states): 20 s on 16 vCPUs (AMD EPYC)."]}}